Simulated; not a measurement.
{"formula": "Rb2GeTe3O12", "space_group": "R-3m", "property": "refractive index and optical absorption", "method": {"name": "r²SCAN by independent particles, moved to HSE06's gap, without excitons, local fields, phonons or spin–orbit coupling", "program": "dft", "known_error": "In our tests on 54 crystals with direct gaps over 1.2 eV, it missed the refractive index measured below the gap by 3% on average, while Abbe numbers were about a quarter too high, and absorption near the edge was often only half the measured."}, "notes": ["If p, d or f levels of Te form a band edge, spin–orbit coupling mixes them, which can brighten a weak or forbidden transition, though not one that parity forbids, and can shrink the spread between polarisations.", "The onsets share the error of HSE06's gap. In our tests on 31 oxides and halides of Zn, Cd, Ga, In, Ge, Sn or Sb, HSE06's gap was nearly always narrower than the measured one, by 0.55 eV on average.", "The remaining notes are on the crystal's structure and ground state.", "The gap in r²SCAN is typically 20 to 30% too narrow, by our tests."], "values": {"refractive_index_at_long_wavelengths": 1.84, "electronic_permittivity": 3.4, "refractive_index_at_589_nm": 1.88, "refractive_index_at_589_nm_by_polarisation": {"across c": 1.87, "along c": 1.91}, "birefringence_at_long_wavelengths": 0.046, "birefringence_at_589_nm": 0.048, "abbe_number": 28, "onset_of_direct_absorption_at_1_per_μm_eV": 3.53, "onset_above_band_gap_eV": 0.95, "onset_of_direct_absorption_at_10_per_μm_eV": 4.55, "direct_absorption_at_589_nm_per_μm": 0, "efficiency_of_an_ideal_solar_cell_0.5_μm_thick_by_direct_absorption_percent": 0.9}, "structure": {"cell": {"a": 7.159, "c": 16.911}, "sites": [["Rb", "6c", 0, 0, 0.369], ["Ge", "3a", 0, 0, 0], ["Te", "9d", 0.5, 0, 0.5], ["O", "18h", 0.1283, 0.8717, 0.9405], ["O", "18h", 0.1313, 0.8687, 0.1947]], "relaxed_in": "r²SCAN", "starting_structure": "a guess, made by putting other elements into another crystal's structure, and relaxing or resizing it with learned potentials"}, "ground_state": {"method": "r²SCAN", "program": "dft", "energy_above_hull_meV_per_atom": 0, "magnetic_order": "none"}, "notes_on_the_results": {"notes": ["Every transition is moved up by 1.06 eV, which makes the least direct gap 2.84 eV, as in HSE06. The band gap in HSE06 is 2.58 eV, and without phonons nothing is absorbed between the two.", "The transition across r²SCAN's least direct gap, at Γ, is forbidden or nearly so: its Kane energy 2|p|²/m is under 0.01 eV. The first transition at that point whose mean Kane energy is 1 eV or more lies 0.70 eV higher.", "Direct absorption that is under 1 per μm, but can still matter in a thick piece, begins at the least direct gap of 2.84 eV.", "Some polarisation reaches 1 per μm at 3.51 eV, and at 3.75 eV all of them do, a spread of 0.24 eV. By axis, it is first reached at 3.51 eV across c and 3.75 eV along c.", "Up to 10 eV, the mean ε₂, smoothed by 0.1 eV, has a peak of 1.5 at 6.7 eV.", "Sunlight (AM1.5G) offers 5.3 mA/cm² above the band gap of 2.58 eV, of which a film 500 nm thick on a mirror, with no reflection at its front, absorbs 0.5 by direct transitions. With only the radiative loss of a perfect absorber with that gap, a film's efficiency would be 0.9%."]}, "run_times": {"this_property": ["HSE06 single point with band energies (18 atoms, 50 k-points, bands at 3 k-points): 23 s on 16 vCPUs (AMD EPYC).", "r²SCAN single point with independent-particle optics (18 atoms, 4×4×4 k-mesh, 130 bands, k·p interpolation between the k-points): 38 s on 4 vCPUs (Intel Xeon).", "r²SCAN single point with independent-particle optics (18 atoms, 4×4×4 k-mesh, 1 k-point for the optics, 26 empty bands): 18 s on 4 vCPUs (Intel Xeon).", "Together these used 9.9 vCPU-minutes."]}}